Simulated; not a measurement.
{"series": "The Σ33 (118)[1-10] symmetric tilt boundary in fcc crystals", "what_changes": "the crystal", "about": "These values are gathered from the members' own records, and the series may have further members that aren't given here. A pair of members is compared in the methods that have both. The methods disagree on it if two put it in opposite orders, each by more than any stated margin, and it's otherwise too close to tell if one is within that margin. Signs are counted likewise. A percentage is null where the mean size is within the margin. Agreement between methods doesn't show that they're right.", "quantities": [{"quantity": "the boundary's energy, in J/m²", "methods_and_checks": ["DFT at 0 K in the DFT code, on the lowest form that a search with potentials found, but for any that was set aside. r²SCAN relaxed it, and PBEsol and RPBE are single points, scaled to their own bulk volumes. The parted faces keep the boundary's repeat, with no larger reconstruction, and may keep part of the boundary. This sort missed its lab check, of clean boundaries in metals. The median of three of our higher-energy boundaries stood for a polycrystal. The energies were measured hot, and ours are at 0 K. Works of separation are unchecked."], "members": [{"member": "Al", "r²SCAN": 0.616, "PBEsol": 0.526, "RPBE": 0.47}, {"member": "Cu", "note": "Few or none of the search's random starts led straight to this form, so a lower one may well exist. A lower candidate was set aside, since its grains had distorted to their middles or its relaxation hadn't ended. The grains are distorted even in their middles (an atom's neighbours lie up to 0.16 Å from their places), so the two boundaries interact. ", "r²SCAN": 0.694, "PBEsol": 0.712, "RPBE": 0.561}], "agreement": {"margin": 0.02, "all methods": {"on_each_member's_sign": {"agree": 2, "disagree": 0}, "on_each_pair's_order": {"agree": 1, "disagree": 0}}, "PBEsol against r²SCAN": {"on_each_member's_sign": {"agree": 2, "disagree": 0}, "on_each_pair's_order": {"agree": 1, "disagree": 0}, "mean_difference": -0.036, "mean_absolute_difference_as_percent_of_the_mean_size": 8.2, "mean_absolute_difference_in_changes_between_members_as_percent_of_their_mean_size": 138.5}, "RPBE against r²SCAN": {"on_each_member's_sign": {"agree": 2, "disagree": 0}, "on_each_pair's_order": {"agree": 1, "disagree": 0}, "mean_difference": -0.139, "mean_absolute_difference_as_percent_of_the_mean_size": 21.3, "mean_absolute_difference_in_changes_between_members_as_percent_of_their_mean_size": 16.7}}}, {"quantity": "the work of separation, in J/m²", "methods_and_checks": ["DFT at 0 K in the DFT code, on the lowest form that a search with potentials found, but for any that was set aside. r²SCAN relaxed it, and PBEsol and RPBE are single points, scaled to their own bulk volumes. The parted faces keep the boundary's repeat, with no larger reconstruction, and may keep part of the boundary. This sort missed its lab check, of clean boundaries in metals. The median of three of our higher-energy boundaries stood for a polycrystal. The energies were measured hot, and ours are at 0 K. Works of separation are unchecked."], "members": [{"member": "Al", "r²SCAN": 1.61, "PBEsol": 1.74, "RPBE": 1.31}, {"member": "Cu", "note": "Few or none of the search's random starts led straight to this form, so a lower one may well exist. A lower candidate was set aside, since its grains had distorted to their middles or its relaxation hadn't ended. The grains are distorted even in their middles (an atom's neighbours lie up to 0.16 Å from their places), so the two boundaries interact. ", "r²SCAN": 3.1, "PBEsol": 3.26, "RPBE": 2.19}], "agreement": {"margin": 0.04, "all methods": {"on_each_member's_sign": {"agree": 2, "disagree": 0}, "on_each_pair's_order": {"agree": 1, "disagree": 0}}, "PBEsol against r²SCAN": {"on_each_member's_sign": {"agree": 2, "disagree": 0}, "on_each_pair's_order": {"agree": 1, "disagree": 0}, "mean_difference": 0.145, "mean_absolute_difference_as_percent_of_the_mean_size": 6.2, "mean_absolute_difference_in_changes_between_members_as_percent_of_their_mean_size": 2.0}, "RPBE against r²SCAN": {"on_each_member's_sign": {"agree": 2, "disagree": 0}, "on_each_pair's_order": {"agree": 1, "disagree": 0}, "mean_difference": -0.605, "mean_absolute_difference_as_percent_of_the_mean_size": 25.7, "mean_absolute_difference_in_changes_between_members_as_percent_of_their_mean_size": 40.9}}}, {"quantity": "the excess volume, in Å³/Å²", "methods_and_checks": ["DFT at 0 K in the DFT code, on the lowest form that a search with potentials found, but for any that was set aside. r²SCAN relaxed it, and PBEsol and RPBE are single points, scaled to their own bulk volumes. The parted faces keep the boundary's repeat, with no larger reconstruction, and may keep part of the boundary. This sort missed its lab check, of clean boundaries in metals. The median of three of our higher-energy boundaries stood for a polycrystal. The energies were measured hot, and ours are at 0 K. Works of separation are unchecked."], "members": [{"member": "Al", "r²SCAN": 0.36}, {"member": "Cu", "note": "Few or none of the search's random starts led straight to this form, so a lower one may well exist. A lower candidate was set aside, since its grains had distorted to their middles or its relaxation hadn't ended. The grains are distorted even in their middles (an atom's neighbours lie up to 0.16 Å from their places), so the two boundaries interact. ", "r²SCAN": 0.09}]}]}